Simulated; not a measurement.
{"series": "Si on P in InAlP₂", "what_changes": "the dopant's concentration, and with it the shape of its ordered array", "about": "These values are gathered from the members' own records, and the series may have further members that aren't given here. A pair of members is compared in the methods that have both. The methods disagree on it if two put it in opposite orders, each by more than any stated margin, and it's otherwise too close to tell if one is within that margin. Signs are counted likewise. A percentage is null where the mean size is within the margin. Agreement between methods doesn't show that they're right.", "quantities": [{"quantity": "free electrons for each dopant, with holes negative", "methods_and_checks": ["Plane-wave PAW calculations in VASP 6.6.1 (our patched build) of ordered supercells with the undoped lattice, on r²SCAN's structures (with rVV10 in a layered host), with no spin–orbit coupling. Our own script unfolds their bands onto the host's."], "members": [{"member": "1.56% of the P sites (3.4×10²⁰ cm⁻³)", "note": "In r²SCAN, TASK and LAK it has a moment. In r²SCAN, TASK and LAK other states lie between the host's edges, so the cell's own gap is narrower. In TASK the conduction edge is another state than in the other methods.", "r²SCAN": 0.0, "TASK": 0.0, "LAK": 0.0}, {"member": "3.12% of the P sites (6.8×10²⁰ cm⁻³)", "note": "In HSE06, r²SCAN, TASK and LAK it has a moment. In r²SCAN and TASK its carriers are neither clearly free nor clearly bound. In HSE06, r²SCAN, TASK and LAK a band edge isn't well defined. In TASK the conduction edge is another state than in the other methods.", "HSE06": 0.0, "LAK": 0.0}, {"member": "6.25% of the P sites (1.4×10²¹ cm⁻³)", "note": "In HSE06 and LAK it has a moment. In HSE06 its carriers are neither clearly free nor clearly bound. In HSE06 a band edge isn't well defined. In TASK the conduction edge is another state than in the other methods.", "r²SCAN": -1.0, "TASK": -1.0, "LAK": -1.0}], "agreement": {"margin": 0.15, "all methods": {"on_each_member's_sign": {"agree": 1, "disagree": 0, "too_close_to_tell": 2}, "on_each_pair's_order": {"agree": 1, "disagree": 0}}, "r²SCAN against LAK": {"on_each_member's_sign": {"agree": 1, "disagree": 0, "too_close_to_tell": 1}, "on_each_pair's_order": {"agree": 1, "disagree": 0}, "mean_difference": 0.0, "mean_absolute_difference_as_percent_of_the_mean_size": 0.0, "mean_absolute_difference_in_changes_between_members_as_percent_of_their_mean_size": 0.0}, "TASK against LAK": {"on_each_member's_sign": {"agree": 1, "disagree": 0, "too_close_to_tell": 1}, "on_each_pair's_order": {"agree": 1, "disagree": 0}, "mean_difference": 0.0, "mean_absolute_difference_as_percent_of_the_mean_size": 0.0, "mean_absolute_difference_in_changes_between_members_as_percent_of_their_mean_size": 0.0}}}, {"quantity": "the gap between the cell's own filled and empty bands, at the undoped lattice, in eV", "methods_and_checks": ["Plane-wave PAW calculations in VASP 6.6.1 (our patched build) of ordered supercells with the undoped lattice, on r²SCAN's structures (with rVV10 in a layered host), with no spin–orbit coupling. Our own script unfolds their bands onto the host's. It's over the k-points that were run, and counts the dopant's own bands. It's negative where they overlap, and isn't given where the carriers are clearly free or a band is partly filled. "], "members": [{"member": "1.56% of the P sites (3.4×10²⁰ cm⁻³)", "note": "In r²SCAN, TASK and LAK it has a moment. In r²SCAN, TASK and LAK other states lie between the host's edges, so the cell's own gap is narrower. In TASK the conduction edge is another state than in the other methods.", "r²SCAN": 0.106, "TASK": 0.154, "LAK": 0.317}, {"member": "3.12% of the P sites (6.8×10²⁰ cm⁻³)", "note": "In HSE06, r²SCAN, TASK and LAK it has a moment. In r²SCAN and TASK its carriers are neither clearly free nor clearly bound. In HSE06, r²SCAN, TASK and LAK a band edge isn't well defined. In TASK the conduction edge is another state than in the other methods.", "HSE06": 0.347, "r²SCAN": 0.045, "TASK": 0.106, "LAK": 0.276}, {"member": "6.25% of the P sites (1.4×10²¹ cm⁻³)", "note": "In HSE06 and LAK it has a moment. In HSE06 its carriers are neither clearly free nor clearly bound. In HSE06 a band edge isn't well defined. In TASK the conduction edge is another state than in the other methods.", "HSE06": 0.101}], "agreement": {"margin": 0.01, "all methods": {"on_each_member's_sign": {"agree": 2, "disagree": 0}, "on_each_pair's_order": {"agree": 1, "disagree": 0}}, "TASK against r²SCAN": {"on_each_member's_sign": {"agree": 2, "disagree": 0}, "on_each_pair's_order": {"agree": 1, "disagree": 0}, "mean_difference": 0.0545, "mean_absolute_difference_as_percent_of_the_mean_size": 72.2, "mean_absolute_difference_in_changes_between_members_as_percent_of_their_mean_size": 21.3}, "LAK against r²SCAN": {"on_each_member's_sign": {"agree": 2, "disagree": 0}, "on_each_pair's_order": {"agree": 1, "disagree": 0}, "mean_difference": 0.221, "mean_absolute_difference_as_percent_of_the_mean_size": 292.7, "mean_absolute_difference_in_changes_between_members_as_percent_of_their_mean_size": 32.8}}}, {"quantity": "the change in the gap between the host's band edges, at the undoped lattice, in eV", "methods_and_checks": ["Plane-wave PAW calculations in VASP 6.6.1 (our patched build) of ordered supercells with the undoped lattice, on r²SCAN's structures (with rVV10 in a layered host), with no spin–orbit coupling. Our own script unfolds their bands onto the host's. None of these functionals has the carriers' dynamical screening, which narrows a real doped crystal's gap, and only the hybrid has part of their exchange. The gap's narrowing by carriers missed our check: for Si in β-Ga₂O₃ and Zn in GaAs, HSE06 gave only about 12% of that inferred from measurements, and the meta-GGAs about 5%. For 11 isovalent dopants in tetrahedral hosts and In₂O₃, HSE06's change of gap, with the lattice free, always had the measured sign, and a median error of 0.02 eV, or 18% (15 to 34% in the meta-GGAs). It missed our check on the differences between one host's dopants. The array's shape matters. For 147 dopants in two shapes of cell, scaled to one concentration, r²SCAN's change of gap differed by a median of 0.012 eV (28% of it), and for one in ten by over 0.04 eV, or more than its own size. The edges are the host's own, at Γ and at M, and each is the mean of any states that the dopant splits, at one k-point of the cell. Its own states, a split-off one or another valley may lie further into the gap."], "members": [{"member": "1.56% of the P sites (3.4×10²⁰ cm⁻³)", "note": "In r²SCAN, TASK and LAK it has a moment. In r²SCAN, TASK and LAK other states lie between the host's edges, so the cell's own gap is narrower. In TASK the conduction edge is another state than in the other methods.", "r²SCAN": -0.027, "TASK": -0.042, "LAK": -0.026}, {"member": "3.12% of the P sites (6.8×10²⁰ cm⁻³)", "note": "In HSE06, r²SCAN, TASK and LAK it has a moment. In r²SCAN and TASK its carriers are neither clearly free nor clearly bound. In HSE06, r²SCAN, TASK and LAK a band edge isn't well defined. In TASK the conduction edge is another state than in the other methods."}, {"member": "6.25% of the P sites (1.4×10²¹ cm⁻³)", "note": "In HSE06 and LAK it has a moment. In HSE06 its carriers are neither clearly free nor clearly bound. In HSE06 a band edge isn't well defined. In TASK the conduction edge is another state than in the other methods.", "r²SCAN": -0.228, "TASK": -0.27, "LAK": -0.234}], "agreement": {"margin": 0.01, "all methods": {"on_each_member's_sign": {"agree": 2, "disagree": 0}, "on_each_pair's_order": {"agree": 1, "disagree": 0}}, "TASK against r²SCAN": {"on_each_member's_sign": {"agree": 2, "disagree": 0}, "on_each_pair's_order": {"agree": 1, "disagree": 0}, "mean_difference": -0.0285, "mean_absolute_difference_as_percent_of_the_mean_size": 22.4, "mean_absolute_difference_in_changes_between_members_as_percent_of_their_mean_size": 13.4}, "LAK against r²SCAN": {"on_each_member's_sign": {"agree": 2, "disagree": 0}, "on_each_pair's_order": {"agree": 1, "disagree": 0}, "mean_difference": -0.0025, "mean_absolute_difference_as_percent_of_the_mean_size": 2.7, "mean_absolute_difference_in_changes_between_members_as_percent_of_their_mean_size": 3.5}}}, {"quantity": "the change in the gap once the lattice is free, in eV", "methods_and_checks": ["Plane-wave PAW calculations in VASP 6.6.1 (our patched build) of ordered supercells with the undoped lattice, on r²SCAN's structures (with rVV10 in a layered host), with no spin–orbit coupling. Our own script unfolds their bands onto the host's. None of these functionals has the carriers' dynamical screening, which narrows a real doped crystal's gap, and only the hybrid has part of their exchange. The gap's narrowing by carriers missed our check: for Si in β-Ga₂O₃ and Zn in GaAs, HSE06 gave only about 12% of that inferred from measurements, and the meta-GGAs about 5%. For 11 isovalent dopants in tetrahedral hosts and In₂O₃, HSE06's change of gap, with the lattice free, always had the measured sign, and a median error of 0.02 eV, or 18% (15 to 34% in the meta-GGAs). It missed our check on the differences between one host's dopants. The array's shape matters. For 147 dopants in two shapes of cell, scaled to one concentration, r²SCAN's change of gap differed by a median of 0.012 eV (28% of it), and for one in ten by over 0.04 eV, or more than its own size. The edges are the host's own, at Γ and at M, and each is the mean of any states that the dopant splits, at one k-point of the cell. Its own states, a split-off one or another valley may lie further into the gap. To that is added the undoped host's change of gap, in r²SCAN, under the strain that would free the doped cell."], "members": [{"member": "1.56% of the P sites (3.4×10²⁰ cm⁻³)", "note": "In r²SCAN, TASK and LAK it has a moment. In r²SCAN, TASK and LAK other states lie between the host's edges, so the cell's own gap is narrower. In TASK the conduction edge is another state than in the other methods.", "r²SCAN": -0.032, "LAK": -0.031}, {"member": "3.12% of the P sites (6.8×10²⁰ cm⁻³)", "note": "In HSE06, r²SCAN, TASK and LAK it has a moment. In r²SCAN and TASK its carriers are neither clearly free nor clearly bound. In HSE06, r²SCAN, TASK and LAK a band edge isn't well defined. In TASK the conduction edge is another state than in the other methods."}, {"member": "6.25% of the P sites (1.4×10²¹ cm⁻³)", "note": "In HSE06 and LAK it has a moment. In HSE06 its carriers are neither clearly free nor clearly bound. In HSE06 a band edge isn't well defined. In TASK the conduction edge is another state than in the other methods.", "r²SCAN": -0.238, "LAK": -0.244}], "agreement": {"margin": 0.01, "LAK against r²SCAN": {"on_each_member's_sign": {"agree": 2, "disagree": 0}, "on_each_pair's_order": {"agree": 1, "disagree": 0}, "mean_difference": -0.0025, "mean_absolute_difference_as_percent_of_the_mean_size": 2.6, "mean_absolute_difference_in_changes_between_members_as_percent_of_their_mean_size": 3.4}}}, {"quantity": "the lattice's mean linear strain over the dopants' density, in Å³", "methods_and_checks": ["r²SCAN in VASP 6.6.1 (our patched build): the stress of an ordered supercell, relaxed at the undoped lattice, over the host's stiffness. Against measured lattices, for 17 dopants in Si, Ge, diamond, GaAs, GaSb and two oxides, the median error in the strain over the dopants' density was 0.25 Å³, or 9%, with every sign right, which passed our check. In those oxides, Nb's in SrTiO₃ was 1% too large, and Sn's in In₂O₃ 37% too small. It has no layered host."], "members": [{"member": "1.56% of the P sites (3.4×10²⁰ cm⁻³)", "note": "In r²SCAN, TASK and LAK it has a moment. In r²SCAN, TASK and LAK other states lie between the host's edges, so the cell's own gap is narrower. In TASK the conduction edge is another state than in the other methods.", "r²SCAN": 1.89}, {"member": "3.12% of the P sites (6.8×10²⁰ cm⁻³)", "note": "In HSE06, r²SCAN, TASK and LAK it has a moment. In r²SCAN and TASK its carriers are neither clearly free nor clearly bound. In HSE06, r²SCAN, TASK and LAK a band edge isn't well defined. In TASK the conduction edge is another state than in the other methods.", "r²SCAN": 1.87}, {"member": "6.25% of the P sites (1.4×10²¹ cm⁻³)", "note": "In HSE06 and LAK it has a moment. In HSE06 its carriers are neither clearly free nor clearly bound. In HSE06 a band edge isn't well defined. In TASK the conduction edge is another state than in the other methods.", "r²SCAN": 1.73}]}]}